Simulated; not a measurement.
{"formula": "Mg2NiIr5B2", "space_group": "P4/mbm", "property": "Mössbauer parameters", "of": {"nucleus": "193Ir"}, "method": {"name": "r²SCAN", "program": "dft", "known_error": "These runs use the DFT code's usual PAW data, as the ground state did."}, "notes": ["The hyperfine field rests on the calculated magnetic order, leaves out its orbital and dipolar parts, which can be as large, and isn't given as a value. It has hardly been tested at this nucleus, and may be several times off.", "Spin–orbit coupling is left out, which can move the gradients at and beside Ir. In our tests it moved some heavy elements' by next to nothing, and Bi's in Bi₂Se₃ by over half.", "The gradients are those of the magnetic state, whose order, uneven filling of the orbitals or slight distortion can give a site a gradient or an asymmetry that the structure's symmetry forbids.", "A range runs over a site's atoms, which the magnetic state makes differ.", "The remaining notes are on the crystal's structure and ground state.", "r²SCAN can give a metal moments that are too large, or that the real one lacks, and can choose the wrong order."], "caution": "Some of these results are doubtful; see the notes after them.", "structure": {"cell": {"a": 9.326, "c": 2.904}, "sites": [["Mg", "4g", 0.1765, 0.6765, 0], ["Ni", "2a", 0, 0, 0], ["Ir", "2c", 0, 0.5, 0.5], ["Ir", "8j", 0.071, 0.2128, 0.5], ["B", "4g", 0.3729, 0.8729, 0]], "relaxed_in": "r²SCAN", "starting_structure": "a calculated one from the Materials Project"}, "values": {"sites": {"Ir1": {"isomer_shift_mm_per_s": -0.13, "quadrupole_splitting_mm_per_s": {"from": -1.54, "to": -1.48}, "Vzz_1e21_V_per_m2": {"from": -9.85, "to": -9.56}, "asymmetry": {"from": 0.14, "to": 0.25}, "Vzz_axis": "at right angles to c", "contact_hyperfine_field_T": null}, "Ir2": {"isomer_shift_mm_per_s": -0.19, "quadrupole_splitting_mm_per_s": null, "contact_hyperfine_field_T": null}}, "mean_isomer_shift_mm_per_s": -0.18}, "ground_state": {"method": "r²SCAN", "program": "dft", "energy_above_hull_meV_per_atom": 0, "magnetic_order": "antiferromagnetic", "kind_of_order_is_decided_in_this_method": false}, "notes_on_the_results": {"notes": ["The parameters are for atoms at rest. Velocities are for the γ ray of 73 keV. The splitting has the sign of eQVzz, for the ground level's tabulated quadrupole moment Q of +751 mb (Stone, IAEA, INDC(NDS)-0833, 2021). A site's number counts its element's sites in the structure's order.", "At Ir1, a coarser mesh of k-points changes the quadrupole splitting by 0.20 mm/s.", "At Ir1 the calculation gives a contact hyperfine field of zero.", "At Ir2 the quadrupole splitting comes out as 0.97 mm/s in size. That isn't given as a value, since a coarser mesh of k-points changes it by 0.25 mm/s.", "At Ir2 the calculation gives a contact hyperfine field of size 20.5 to 22.4 T.", "By Löwdin's projections in the DFT code, Ir1's d orbitals hold 8.05 electrons, and dxy + dx²−y² − (dxz + dyz)/2 − dz² is +0.33, with z along the axis of Vzz. These counts move charge from anions to cations, so they compare only between sites with like neighbours, and to about 0.03 electron. A positive imbalance makes Vzz more positive, but uneven p orbitals, which aren't counted, often outweigh it.", "The isomer shift is against Ir metal, from the density at the nucleus by a straight line that is fitted to the measured shifts of 7 sites. So few sites make the known error itself unsure, and five of them are complex ions, which we calculated in salts of our own choice.", "The remaining notes are on the crystal's structure and ground state.", "The magnetic order is undecided, since the lowest states are too close to rank with confidence."]}, "run_times": {"this_property": ["r²SCAN single point with electric field gradients (40 atoms, 198 k-points, spin-polarised): 5.1 min on 16 vCPUs (Intel Xeon).", "r²SCAN single point with electric field gradients on a coarser k-mesh as a check (40 atoms, 126 k-points, spin-polarised): 2.5 min on 16 vCPUs (Intel Xeon).", "r²SCAN single point (40 atoms, 176 k-points, spin-polarised): 2.7 min on 16 vCPUs (AMD EPYC).", "Together these used 2.8 vCPU-hours."]}}